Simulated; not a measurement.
{"material": "amorphous Ca₇₀Mg₂₀La₁₀", "nominal_atomic_percent": {"Ca": 70.0, "La": 10.0, "Mg": 20.0}, "how_its_cells_were_made": "The learned potential PET-MAD-S 1.6 cooled 6 melts of about 100 atoms (starting temperature 1600 to 2000 K) at 18 to 22 K/ps, with its pressure corrected to DFT's, to 45% of their starting temperature, and then to 300 K in a few ps. VASP, in r²SCAN at one k-point, without spin, then relaxed each glass's atoms and volume at 0 K. So fast a quench leaves more disorder than a real glass has, and the composition may really crystallise or unmix.", "cell": "Number 3 of 6. One cell's values scatter about the glass's.", "atoms_in_the_cell": {"Ca": 70, "La": 10, "Mg": 20}, "structure": {"method": "A learned potential's quench, relaxed in r²SCAN by VASP.", "cubic_cell_side_angstrom": 15.672, "positions_angstrom": {"Ca": [[8.86, 5.58, 4.74], [1.53, 9.54, 8.6], [5.12, 14.17, 13.01], [7.4, 11.16, 12.26], [3.07, 6.33, 7.96], [3.9, 10.36, 3.55], [3.51, 7.58, 0.89], [12.04, 14.56, 7.94], [7.71, 6.56, 8.47], [7.04, 0.5, 10.28], [2.34, 14.03, 5.36], [1.3, 14.13, 12.55], [13.38, 14.37, 11.65], [10.2, 9.16, 3.46], [15.52, 0.88, 9.27], [12.37, 4.27, 1.23], [10.39, 8.45, 6.94], [12.96, 0.77, 1.81], [4.65, 1.44, 3.54], [12.61, 6.37, 4.38], [7.01, 6.07, 14.46], [0.63, 10.9, 5.1], [14.05, 8.53, 6.97], [13.45, 8.89, 14.13], [5.58, 3.41, 8.27], [9.41, 2.6, 14.86], [6.31, 12.59, 8.99], [15.09, 10.88, 11.46], [15.33, 6.76, 1.31], [6.89, 8.02, 2.26], [14.73, 13.06, 2.41], [9.43, 3.38, 7.95], [10.82, 14.42, 4.02], [5.05, 5.57, 4.83], [2.17, 7.53, 11.73], [1.17, 0.5, 2.58], [6.23, 4.0, 1.49], [9.08, 2.03, 2.67], [2.24, 2.44, 6.48], [11.62, 11.51, 1.06], [8.78, 4.26, 11.41], [14.47, 7.26, 10.38], [2.93, 14.02, 9.16], [1.25, 7.24, 4.61], [11.57, 2.64, 5.07], [10.94, 7.74, 10.75], [15.33, 12.76, 8.17], [1.57, 9.85, 14.37], [3.41, 11.22, 11.55], [2.46, 4.19, 2.26], [11.14, 11.56, 12.81], [5.42, 11.01, 15.59], [6.11, 2.33, 13.46], [6.59, 9.25, 6.02], [8.82, 15.66, 7.03], [10.73, 1.05, 10.61], [9.1, 12.03, 6.59], [14.48, 0.01, 5.53], [15.06, 4.81, 7.5], [9.1, 14.84, 13.25], [2.94, 4.63, 14.17], [3.06, 1.0, 15.28], [12.64, 11.6, 5.38], [15.03, 3.53, 3.91], [5.18, 5.41, 11.23], [14.87, 5.44, 13.68], [7.82, 11.97, 2.83], [12.01, 11.04, 9.2], [9.18, 9.01, 15.01], [5.25, 0.03, 6.86]], "La": [[11.02, 5.84, 13.89], [4.49, 13.77, 2.39], [12.95, 3.96, 10.93], [2.31, 13.06, 0.45], [12.86, 1.91, 13.79], [3.4, 1.55, 10.99], [5.31, 8.91, 9.69], [6.52, 15.27, 0.66], [0.29, 2.09, 12.78], [1.64, 4.05, 10.47]], "Mg": [[7.22, 2.59, 5.39], [11.88, 5.6, 7.92], [9.51, 13.36, 10.03], [0.83, 10.08, 1.86], [12.29, 14.27, 14.88], [14.69, 12.23, 14.67], [7.31, 15.09, 4.03], [8.61, 9.96, 9.38], [15.26, 15.33, 15.22], [12.75, 2.28, 8.01], [5.02, 8.54, 13.25], [7.85, 7.76, 11.79], [8.56, 12.4, 15.28], [13.77, 9.38, 3.09], [9.86, 14.93, 0.88], [3.71, 11.33, 7.08], [11.94, 7.64, 1.08], [15.52, 2.9, 0.42], [9.39, 5.8, 1.34], [5.8, 12.75, 5.48]]}}, "density": {"method": "The volume that VASP's r²SCAN gave after the learned potential's quench.", "known_error": "Against 31 measured amorphous metals it was 3% high on average, and its root-mean-square error in a change was 9%.", "g_per_cm3": 2.02}, "resistivity": {"method": "Calculated by the Kubo–Greenwood formula, in r²SCAN without spin, by our plane-wave PAW DFT code, at 500 eV on a shifted 3×3×3 mesh. The formula's delta function is broadened to a half-width of 0.1 eV at 1/e of its height. The conductivity is averaged over the axes. The structure is VASP's relaxed one, with no thermal motion, so the temperature enters only by the Fermi function. Spin–orbit coupling, localisation beyond the cell, and a real sample's impurities, voids and surfaces are left out.", "known_error": "It narrowly missed our bar on 93 measured amorphous metals with under 40% of Mn, Fe and Co. It was about 10% low on average, and the root-mean-square error of the logarithm was 26% (32% among films), against 53% for one constant. By a split made afterwards, the 71 that are based on transition metals give 21% against 28%, with 83% of clearly different pairs in the right order, where our bar is 85%. All ten that measure over 300 µΩ cm came out at 0.4 to 0.7 of that. Only one of the 93 held nitrogen, and none was a boride or phosphide of an early transition metal.", "cautions": ["Some of these results are doubtful; see the notes after them."], "at_300_k_microohm_cm": 107.0, "at_other_broadenings_microohm_cm": {"0.05 eV": 107.0, "0.2 eV": 116.0, "0.4 eV": 140.0}, "notes_on_the_results": {"cautions": ["In this cell, the program found no broadening at which the conductivity is level at 300 K.", "Among the checked alloys that were calculated at 100 to 200 µΩ cm, one constant did as well as this method (22%), so a small difference from another such alloy may not be real."]}}, "density_of_states": {"method": "Our sums over the same levels, in r²SCAN without spin, by our plane-wave PAW DFT code, each broadened by exp(−x²/s²) with s = 0.15 eV, and counting both spins.", "known_error": "It wasn't checked against measurements. A measured Sommerfeld coefficient is larger than the bare one, by the electrons' coupling to vibrations and spins.", "at_the_fermi_level_per_ev_and_atom": 1.1}, "run_times": ["r²SCAN ground state and Kubo–Greenwood sums in our DFT code (100 atoms): 949 s on 16 vCPUs (AMD EPYC)."]}